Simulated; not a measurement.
{"formula": "CaMg2Zn6", "space_group": "P6/mmm", "property": "plasma frequency and Fermi velocity", "method": {"name": "r²SCAN", "program": "The DFT code and BoltzTraP2 26.3.1", "known_error": "In our tests on 28 metals, its plasma frequencies missed the measured ones by 13% in the median and were mostly too high, most of all in the magnets Fe and FeSn, at 1.7 and 2.6 times the measured."}, "notes": ["BoltzTraP2 interpolated the bands from 1769 irreducible k-points. The sums over the Fermi surface are at 300 K, without spin–orbit coupling. The plasma frequency is Drude's, unscreened. All electrons are taken to have one mean free path λ, which isn't calculated. Correlations that make electrons heavier are left out."], "values": {"plasma_frequency_eV": 6.13, "rms_fermi_velocity_1e5_m_per_s": 8.8, "resistivity_times_mean_free_path_1e-16_ohm_m2": 12.4, "lowest_plasma_frequency_eV": 5.71, "highest_plasma_frequency_eV": 6.91, "resistivity_times_mean_free_path_along_best_axis_1e-16_ohm_m2": 10.5, "resistivity_times_mean_free_path_along_worst_axis_1e-16_ohm_m2": 13.6}, "structure": {"cell": {"a": 7.633, "c": 3.232}, "sites": [["Ca", "1a", 0, 0, 0], ["Mg", "2c", "1/3", "2/3", 0], ["Zn", "6k", 0.3384, 0, 0.5]], "relaxed_in": "r²SCAN", "starting_structure": "a calculated one from the Alexandria database"}, "ground_state": {"method": "r²SCAN", "program": "dft", "energy_above_hull_meV_per_atom": 102, "magnetic_order": "none"}, "notes_on_the_results": {"notes": ["The plasma frequency is 5.71 eV in the ab plane and 6.91 along c, with a root mean square of 6.13. On their own k-mesh, these sums have 0.34 states per eV and atom at the Fermi level.", "The resistivity times λ is 13.6 × 10⁻¹⁶ Ω m² in the ab plane and 10.5 along c, with a harmonic mean of 12.4."]}, "run_times": {"this_property": ["r²SCAN single point with band energies, 2 runs (9 atoms, 300 k-points): 14 s (bands at 56 k-points) and 14 s (bands at 132 k-points) on 4 vCPUs (Intel Xeon).", "r²SCAN single point with band energies, 8 runs (9 atoms, 300 k-points): from 5 s (bands at 285 k-points) to 20 s (bands at 320 k-points) on 16 vCPUs, summing to 1.7 min.", "BoltzTraP2, band interpolation and Boltzmann transport, 5 runs (9 atoms, 6 bands): from 11 s (56 irreducible k-points) to 33 s (1,769 irreducible k-points) on 4 vCPUs (AMD EPYC), summing to 78 s.", "Together these used 35 vCPU-minutes."]}}